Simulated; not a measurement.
{"formula": "Ti2NbC", "space_group": "C2/m", "property": "Raman spectrum", "method": {"name": "harmonic modes at Γ, from force constants by perturbation theory in r²SCAN", "program": "The DFT code, with our own scripts for the modes and their symmetries", "known_error": "In our tests on 8 metals, half of 23 measured Raman lines were met within 2.1%, but three were 13 to 15% off."}, "notes": ["The lines' areas aren't calculated.", "The k-points can move a metal's low modes far: in our tests a denser mesh raised one by half in one metal, and made a large imaginary one real in another."], "caution": "Some of these results are doubtful; see the notes after them.", "values": {"lines_allowed_by_symmetry": 3, "strongest_line_cm-1": null, "strongest_line_percent_of_area": null, "strongest_line_efficiency_1e-9_per_cm_per_sr": null, "total_efficiency_1e-9_per_cm_per_sr": null, "lines": [{"frequency_cm-1": 240, "symmetry": "Bg", "kinetic_energy_and_motion": "Ti 100%"}, {"frequency_cm-1": 251, "symmetry": "Ag", "kinetic_energy_and_motion": "Ti 100%"}, {"frequency_cm-1": 341, "symmetry": "Ag", "kinetic_energy_and_motion": "Ti 100%"}], "optical_modes_by_where_symmetry_allows_them": {"Raman": "2Ag + Bg", "infrared": "2Au + 4Bu"}}, "structure": {"cell": {"a": 5.129, "b": 3.058, "c": 7.514, "beta": 104.07}, "sites": [["Ti", "4i", 0.3917, 0, 0.663], ["Nb", "2a", 0, 0, 0], ["C", "2c", 0, 0, 0.5]], "relaxed_in": "r²SCAN", "starting_structure": "a calculated one from the Alexandria database"}, "ground_state": {"method": "r²SCAN", "program": "dft", "energy_above_hull_meV_per_atom": 80, "magnetic_order": "none"}, "notes_on_the_results": {"notes": ["In r²SCAN the crystal has no gap, so any laser would be in resonance.", "A separate calculation of its harmonic spectrum, by frozen waves, found no imaginary mode at its own wavevectors."]}, "run_times": {"this_property": ["r²SCAN DFPT Γ-point phonons with their ground state (4 atoms, 3,872 k-points): 26 min on 16 vCPUs (Intel Xeon)."]}}